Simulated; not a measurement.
{"step": "Hf(CH3)Cp2* → HfCp2* + CH3*", "abbreviations": {"Cp": "cyclopentadienyl, C5H5"}, "face": "HfSi(210)", "about": "Part of a network of reactions for the thermal atomic layer deposition of HfSi on itself. The slab was cut from the crystal at rev-vdW-DF2's lattice (a = 6.878, b = 3.778, c = 5.234 Å), and is 6.0 Å thick, with its lowest 42% of atoms held and Si outermost. In rev-vdW-DF2 it had the lowest surface energy of 39 endings of 9 low-index faces that aren't polar, each in its smallest cell, at chemical potentials midway between those of the film's equilibria with its two neighbouring solids. In rev-vdW-DF2's tests of this slab with Cl, CO and an adatom, a finer k-mesh than the energies' moved an energy of adsorption by up to 0.004 eV (0.2%), a wider cell (where the site was the same) by 0.009 eV (0.5%), and more held layers by 0.07 eV (4.1%), where the percentages are of those energies' mean size.", "method": "Plane-wave PAW DFT in our DFT code. rev-vdW-DF2 made the structures and vibrations, from starts that learned potentials proposed, and r²SCAN+rVV10, optB88-vdW and RPBE are single points on those structures. optB88-vdW is close kin to rev-vdW-DF2, so their agreement shows little, and RPBE has no dispersion, so it binds large fragments too weakly. A star marks what is adsorbed. Each fragment is alone in its cell on a clean face, where a film that grows is crowded and rough. Energies are electronic, with no zero-point energy unless they say so. The slab is Hf48Si48, with its lowest 40 atoms held, in a cell of 2.14 nm² by 25 Å, with a dipole correction. Its k-mesh is 2×2 shifted for structures and 2×2 shifted for energies, which are extrapolated from a Gaussian smearing of 0.2 eV. Each energy had a search for lower electronic states. rev-vdW-DF2's also tested for a magnet, and the other methods have spin only where it found one. Wavenumbers are with the slab held still, so by the reduced mass the stretch of a bond to one of its atoms is too low, by up to about half where that atom is much the lighter. Reactants and products are each at their lowest found, and apart, from runs that aren't among those timed here. Atoms count as bonded within 1.22 times the sum of their covalent radii plus 0.1 Å, and hollows of different stacking aren't told apart.", "search": "The learned potential PET-MAD began 18 scans and 40 guesses with the bonds half made, and refined the lowest, which it also tried at 24 other places. Another learned potential climbed from 32 copies of the lowest tops. DFT tried 3 of the lowest paths, and a lower one may exist. Moves between sites and conformers are taken to be faster than the step. One calculator jumped between all these structures, which is the likely cause of any warning on its trajectory's energy.", "known_errors": ["Against 15 barriers of small molecules on Ru, Rh, Ir and NiAl, derived from measurements (three are those of functionals that match molecular beams, one of them RPBE), the mean absolute error was 0.41 eV (46% of the mean size) in rev-vdW-DF2, 0.50 (55%) in r²SCAN+rVV10, 0.35 (39%) in optB88-vdW and 0.16 (18%) in RPBE. On average rev-vdW-DF2 put the 7 from the gas 0.56 eV (77%) too low, the 5 splittings on the surface 0.29 eV (31%) too low and the 3 recombinations 0.28 eV (22%) too high. In rev-vdW-DF2, 29 differences between them of over 0.2 eV (0.87 on average) were 58% off, and 86% had the right sign. So rev-vdW-DF2 missed our pass mark (0.2 eV and 25%, with differences under 50% off and 85% right in sign). RPBE met it. Trends between faces are barely tested. No measured case had a halogen, a precursor or a large ligand, or was on Mo or a silicide.", "In all 26 whole reactions that were checked against tabulated enthalpies (of metal halides, carbonyls and RuO₄), all four methods put the way from the gaseous precursor to the film too far uphill, by a mean 1.6 to 1.9 eV a molecule (47% to 57% of the mean size). Their spread doesn't show this error, and how it's shared among the steps is unknown.", "A random 162 steps were searched again on PET-MAD alone, about three times as hard and from another seed. In rev-vdW-DF2 its top was over 0.1 eV lower (about 14% of a typical barrier) in 24, and that much higher in 11. Only 10 of the lower ones were converged saddles that lead to the products, and those were at most 0.5 eV lower.", "As a test of the program alone, VASP made r²SCAN+rVV10 single points on the same structures for 1099 steps of smaller fragments without spin. Its barriers differed from our DFT code's by a mean 0.004 eV (0.6% of their mean size), and by at most 0.03."], "outcome": "The top is a saddle that was converged on DFT's forces, with a negative curvature along its mode. DFT relaxations from its two sides gave the structures before and after it. Those could stop at 0.05 eV/Å, so either may be a shelf and no true minimum.", "top_above_the_reactants_eV": {"rev-vdW-DF2": 1.03, "r²SCAN+rVV10": 1.09, "optB88-vdW": 0.93, "RPBE": 0.56, "range": "0.53 eV, 59% of their mean size (0.16 eV without RPBE)"}, "reaction_energy_eV": {"rev-vdW-DF2": 0.72, "r²SCAN+rVV10": 0.79, "optB88-vdW": 0.81, "RPBE": 0.67, "range": "0.14 eV, 19% of their mean size (0.09 eV without RPBE)", "signs": "agree"}, "rates": {"about": "By transition-state theory, at kT/h over the highest in free energy of the top and the two sides, with no tunnelling, diffusion or count of equivalent paths. Where two fragments meet, a constant is per site, and is to be multiplied by both coverages. The adsorbate's atoms vibrate harmonically on a rigid slab, with imaginary modes and those under 50 cm⁻¹ raised to that, which understates the entropy of what is loosely bound.", "°C": [200, 300, 400], "forward": {"rev-vdW-DF2_zero_point_change_to_the_top_eV": -0.02, "rev-vdW-DF2_prefactor_over_the_top_at_300_°C_per_s": "2.3e+13", "log10_rate_constant_per_s": {"rev-vdW-DF2": [2.6, 4.5, 5.8], "r²SCAN+rVV10": [1.9, 4.0, 5.4], "optB88-vdW": [3.6, 5.3, 6.5], "RPBE": [5.3, 6.6, 7.6], "range": [3.4, 2.6, 2.2], "range_without_RPBE": [1.7, 1.3, 1.1]}}, "backward": {"rev-vdW-DF2_zero_point_change_to_the_top_eV": -0.04, "rev-vdW-DF2_prefactor_over_the_top_at_300_°C_per_s": "5.6e+13", "log10_rate_constant_per_s": {"rev-vdW-DF2": [10.8, 11.4, 11.8], "r²SCAN+rVV10": [10.9, 11.5, 11.9], "optB88-vdW": [12.8, 13.0, 13.1], "RPBE": [13.0, 13.1, 13.1], "range": [2.2, 1.7, 1.3], "range_without_RPBE": [2.0, 1.6, 1.3]}}}, "in_rev-vdW-DF2": {"apart": {"Hf(CH3)Cp2*": "Hf to 4 Hf and 2 Si; C to 1 Hf (×3); H to 1 Hf (×2)", "HfCp2*": "Hf to 2 Hf and 2 Si; C to 1 Hf (×2); H to 1 Hf (×2)", "CH3*": "C to 2 Hf and 1 Si; H to 1 Hf (×2)"}, "along_the_path": {"before": {"eV_against_the_top_on_the_structures_mesh": -0.93, "parting_Hf1–C2_Å": 2.3, "bonded": "Hf to 1 Hf and 1 Si; C to 1 Hf; H to 1 Hf (×2)"}, "top": {"eV_against_the_top_on_the_structures_mesh": 0.0, "parting_Hf1–C2_Å": 3.81, "bonded": "Hf to 1 Hf and 1 Si; C to 1 Hf (×2); H to 1 Hf"}, "after": {"eV_against_the_top_on_the_structures_mesh": -0.38, "parting_Hf1–C2_Å": 4.66, "bonded": "Hf to 2 Hf and 2 Si; C to 1 Hf (×3); H to 1 Hf (×2)"}}, "at_the_top": {"bonds_to_the_slab_Å": {"Hf1–Si(s)": [2.73], "Hf1–Hf(s)": [3.34], "C2–Hf(s)": [2.28], "C18–Hf(s)": [2.73], "H19–Hf(s)": [2.28]}, "own_bonds_Å": {"Hf1–C6": 2.5, "Hf1–C8": 2.48, "C6–C8": 1.42, "Hf1–C10": 2.48, "C8–C10": 1.43, "Hf1–C12": 2.5, "C10–C12": 1.42, "Hf1–C14": 2.53, "C6–C14": 1.42, "C12–C14": 1.42, "Hf1–C16": 2.46, "Hf1–C18": 2.42, "C16–C18": 1.43, "Hf1–C20": 2.48, "C18–C20": 1.43, "Hf1–C22": 2.51, "C20–C22": 1.41, "Hf1–C24": 2.46, "C16–C24": 1.42, "C22–C24": 1.43}, "bader_charge_e": -0.16, "bader_charges_e": {"Hf1": 1.67, "C2": -0.48, "C6": -0.16, "C8": -0.18, "C10": -0.18, "C12": -0.16, "C14": -0.13, "C16": -0.16, "C18": -0.3, "C20": -0.15, "C22": -0.12, "C24": -0.17}, "work_function_eV": {"clean": 4.4, "with_it": 3.71}, "d_band_centre_of_the_bonded_atoms_when_clean_eV": 1.36, "largest_move_of_a_slab_atom_Å": 0.33, "wavenumbers_cm-1": "42i 38 49 63 71 84 93 100 101 108 133 156 255 264 273 283 290 308 411 423 447 574 587 592 597 727 750 780 792 806 812 823 825 828 830 857 882 904 922 967 993 1008 1027 1034 1048 1053 1058 1092 1105 1119 1208 1241 1323 1343 1349 1352 1362 1367 1400 1409 1416 1420 2696 2845 2924 2962 3027 3059 3096 3130 3133 3136 3136 3152 3162", "structure_Å": "Hf1 0.00 0.00 2.49; C2 -2.67 -2.70 2.17; H3 -1.98 -3.50 2.50; H4 -3.66 -2.94 2.60; H5 -2.34 -1.76 2.65; C6 -0.17 2.14 3.76; H7 0.74 2.68 4.02; C8 -0.92 2.30 2.57; H9 -0.65 3.00 1.77; C10 -2.03 1.42 2.62; H11 -2.84 1.36 1.89; C12 -1.97 0.71 3.86; H13 -2.69 -0.03 4.20; C14 -0.84 1.18 4.57; H15 -0.54 0.85 5.56; C16 1.42 -2.02 2.46; H17 1.26 -2.86 1.79; C18 2.24 -0.87 2.21; H19 3.02 -0.80 1.41; C20 2.29 -0.11 3.43; H21 2.85 0.81 3.56; C22 1.47 -0.76 4.38; H23 1.30 -0.42 5.40; C24 0.88 -1.91 3.77; H25 0.21 -2.61 4.25; Hf(s) 1.84 0.15 -0.29; Si(s) -0.76 -0.74 -0.02; Hf(s) -2.69 -2.61 -0.10"}}, "notes": ["Whatever has over nine atoms other than H is in a wider cell than the rest. Each energy is taken against its own cell's clean slab.", "In RPBE the top lies below the reactants or the products, so the barrier is only the rise to the higher of those."], "run_times": ["a search for a fragment's poses with the learned potential PET-MAD (121 atoms): 1,458 s on 16 vCPUs (AMD EPYC).", "a search for a step's saddles with the learned potential PET-MAD (121 atoms): 1,697 s on 16 vCPUs (AMD EPYC).", "rev-vdW-DF2 search for a saddle and its ends in our DFT code, with the learned potential PET-MAD choosing the steps, 2 runs (121 atoms): 2,624 to 7,022 s each on 16 vCPUs (AMD EPYC, Intel Xeon).", "rev-vdW-DF2 relaxation of a slab in our DFT code (96 atoms): 89 s on 16 vCPUs (AMD EPYC).", "rev-vdW-DF2 single point on a slab in our DFT code, with a search for lower electronic states, 3 runs (96 to 121 atoms): 130 to 601 s each on 16 vCPUs (AMD EPYC, Intel Xeon).", "r²SCAN+rVV10 single point on a slab in our DFT code, with a search for lower electronic states, 2 runs (96 to 121 atoms): 327 to 388 s each on 16 vCPUs (AMD EPYC, Intel Xeon).", "optB88-vdW single point on a slab in our DFT code, with a search for lower electronic states, 2 runs (96 to 121 atoms): 138 to 366 s each on 16 vCPUs (Intel Xeon).", "RPBE single point on a slab in our DFT code, with a search for lower electronic states, 2 runs (96 to 121 atoms): 66 to 114 s each on 16 vCPUs (AMD EPYC).", "searches for saddles and their ends with a learned potential, and not DFT (121 atoms): 35 s on one shared H100.", "rev-vdW-DF2 force constants of an adsorbate by finite differences in our DFT code, 5 runs (121 atoms): 1,211 to 4,519 s each on 16 vCPUs (AMD EPYC, Intel Xeon)."]}